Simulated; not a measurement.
{"formula": "Ca2HfPt4Si3", "space_group": "P-4m2", "property": "plasma frequency and Fermi velocity", "method": {"name": "r²SCAN", "program": "The DFT code and BoltzTraP2 26.3.1", "known_error": "In our tests on 28 metals, its plasma frequencies missed the measured ones by 13% in the median and were mostly too high, most of all in the magnets Fe and FeSn, at 1.7 and 2.6 times the measured."}, "notes": ["BoltzTraP2 interpolated the bands from 702 irreducible k-points. The sums over the Fermi surface are at 300 K, without spin–orbit coupling. The plasma frequency is Drude's, unscreened. All electrons are taken to have one mean free path λ, which isn't calculated. Correlations that make electrons heavier are left out."], "structure": {"cell": {"a": 4.156, "c": 10.658}, "sites": [["Ca", "2g", 0, 0.5, 0.2655], ["Hf", "1a", 0, 0, 0], ["Pt", "1c", 0.5, 0.5, 0.5], ["Pt", "1d", 0, 0, 0.5], ["Pt", "2g", 0, 0.5, 0.849], ["Si", "1b", 0.5, 0.5, 0], ["Si", "2g", 0, 0.5, 0.6253]], "relaxed_in": "r²SCAN", "starting_structure": "a calculated one from the Alexandria database"}, "values": {"plasma_frequency_eV": 3.49, "rms_fermi_velocity_1e5_m_per_s": 3.74, "resistivity_times_mean_free_path_1e-16_ohm_m2": 16.1, "lowest_plasma_frequency_eV": 2.7, "highest_plasma_frequency_eV": 3.82, "resistivity_times_mean_free_path_along_best_axis_1e-16_ohm_m2": 13.8, "resistivity_times_mean_free_path_along_worst_axis_1e-16_ohm_m2": 24.2}, "ground_state": {"method": "r²SCAN", "program": "dft", "energy_above_hull_meV_per_atom": 73, "magnetic_order": "none"}, "notes_on_the_results": {"notes": ["The plasma frequency is 3.82 eV in the ab plane and 2.70 along c, with a root mean square of 3.49. On their own k-mesh, these sums have 0.61 states per eV and atom at the Fermi level.", "The resistivity times λ is 13.8 × 10⁻¹⁶ Ω m² in the ab plane and 24.2 along c, with a harmonic mean of 16.1."]}, "run_times": {"this_property": ["r²SCAN single point with band energies (10 atoms, 256 k-points, bands at 50 k-points): 27 s on 4 vCPUs (AMD EPYC).", "r²SCAN single point with band energies, 6 runs (10 atoms, 256 k-points): from 13 s (bands at 276 k-points) to 29 s (bands at 320 k-points) on 16 vCPUs (AMD EPYC), summing to 2.3 min.", "BoltzTraP2, band interpolation and Boltzmann transport, 4 runs (10 atoms, 6 bands): from 2 s (50 irreducible k-points) to 6 s (702 irreducible k-points) on 4 vCPUs (AMD EPYC), summing to 15 s.", "Together these used 40 vCPU-minutes."]}}